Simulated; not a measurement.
{"formula": "Li4TaN3", "space_group": "Ibca", "property": "electric field gradients and quadrupole couplings", "method": {"name": "r²SCAN", "program": "dft", "known_error": "In our tests on 74 crystals, 83 quadrupole couplings of various elements lay typically 10% from the measured ones, and within 25% four times in five, though small ones can be far off."}, "notes": ["The gradients are for atoms at rest. Vzz is the tensor's principal value of largest size. A coupling is the size of eQVzz/h, for the isotope's tabulated quadrupole moment Q (Stone, IAEA, INDC(NDS)-0833, 2021). A site's number counts its element's sites in the structure's order.", "Spin–orbit coupling is left out, which can move the gradients at and beside Ta. In our tests it moved some heavy elements' by next to nothing, and Bi's in Bi₂Se₃ by over half.", "The remaining notes are on the crystal's structure and ground state.", "The gap in r²SCAN is typically 20 to 30% too narrow, by our tests."], "caution": "Some of these results are doubtful; see the notes after them.", "structure": {"cell": {"a": 4.886, "b": 9.678, "c": 14.094}, "sites": [["Li", "8c", 0.093, 0, 0.25], ["Li", "8e", 0, 0.25, 0.2257], ["Li", "16f", 0.0239, 0.0354, 0.0854], ["Ta", "8e", 0, 0.25, 0.419], ["N", "8d", 0.25, 0.3659, 0], ["N", "16f", 0.1819, 0.1246, 0.8364]], "relaxed_in": "r²SCAN", "starting_structure": "a measured one from the Crystallography Open Database"}, "values": {"sites": {"Li1": {"Vzz_1e21_V_per_m2": -0.077, "asymmetry": 0.68, "isotope": "7Li", "quadrupole_coupling_size_MHz": 0.074, "highest_NQR_line_MHz": 0.04}, "Li2": {"Vzz_1e21_V_per_m2": -0.087, "asymmetry": 0.97, "isotope": "7Li", "quadrupole_coupling_size_MHz": 0.084, "highest_NQR_line_MHz": 0.048}, "Li3": {"Vzz_1e21_V_per_m2": 0.22, "asymmetry": 0.69, "isotope": "7Li", "quadrupole_coupling_size_MHz": 0.213, "highest_NQR_line_MHz": 0.115}, "Ta": {"Vzz_1e21_V_per_m2": 12.9, "asymmetry": 0.35, "isotope": "181Ta", "quadrupole_coupling_size_MHz": 992, "highest_NQR_line_MHz": 210}, "N1": {"Vzz_1e21_V_per_m2": -1.18, "asymmetry": 0.14, "Vzz_axis": "at 41° to its shortest bond (to Ta)", "isotope": "14N", "quadrupole_coupling_size_MHz": 0.584, "highest_NQR_line_MHz": 0.459}, "N2": {"Vzz_1e21_V_per_m2": -2.27, "asymmetry": 0.63, "Vzz_axis": "along its bonds to Li and Ta", "isotope": "14N", "quadrupole_coupling_size_MHz": 1.12, "highest_NQR_line_MHz": 1.02}}}, "ground_state": {"method": "r²SCAN", "program": "dft", "energy_above_hull_meV_per_atom": 0, "magnetic_order": "none"}, "notes_on_the_results": {"notes": ["By Löwdin's projections, N1's p orbital along the axis of Vzz holds 1.50 electrons, and the two across it 1.50 each on average; N2's p orbital along the axis of Vzz holds 1.52 electrons, and the two across it 1.53 each on average. These counts move charge from anions to cations, so they compare only between sites with like neighbours, and to about 0.03 electron. In our tests an imbalance of under 0.2 electron followed the gradient poorly.", "Where the asymmetry is near 1, Vzz's sign and axis say little."]}, "run_times": {"this_property": ["r²SCAN single point with electric field gradients (32 atoms, 135 k-points): 9 s on 16 vCPUs (AMD EPYC).", "r²SCAN single point (32 atoms, 135 k-points): 9 s on 16 vCPUs (AMD EPYC).", "Together these used 4.8 vCPU-minutes."]}}